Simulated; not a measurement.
{"formula": "C9H6N2O2S", "space_group": "P-1", "property": "Bader charges", "method": {"name": "r²SCAN+rVV10, with Bader's analysis of the density", "program": "our DFT code", "known_error": "In our tests on over 100 crystals, our DFT code's and VASP's mean charges of an element differed by 0.01 e in the median, and by about 0.3 e at most, in perchlorates, where our DFT code's match a calculation with all the electrons."}, "notes": ["Sites are numbered by element in the order of the structure's list, and are given only where an element's atoms differ by 0.05 e or more.", "A Bader charge is not an oxidation state: in a salt it's usually smaller, and in an alloy it also counts how the atoms share the space.", "Our own script averages the atoms' charges, and gives any maximum of the density on a bond between two like atoms of a non-metal or metalloid to those atoms.", "The remaining notes are on the crystal's structure and ground state.", "In a crystal of molecules, the gap in r²SCAN+rVV10 was typically 35 to 45% narrower than by G₀W₀ in our tests."], "values": {"mean_charges_e": {"C": 0.42, "H": 0.17, "O": -1.22, "N": -1.32, "S": 0.27}, "charges_of_unlike_sites_e": {"C1": -0.02, "C2": 0.58, "C3": 0.55, "C4": -0.02, "C5": -0.03, "C6": 0.03, "C7": 1.4, "C8": 1.54, "C9": -0.22, "H1": 0.11, "H2": 0.54, "H3": 0.08, "H4": 0.14, "H5": 0.07, "H6": 0.07, "N1": -1.29, "N2": -1.35}, "mean_basin_volumes_Å3": {"C": 9.2, "H": 5.7, "O": 18.3, "N": 14.0, "S": 23.3}}, "structure": {"cell": {"a": 4.856, "b": 8.854, "c": 10.457, "alpha": 108.23, "beta": 94.72, "gamma": 98.36}, "sites": [["C", "2i", 0.0471, 0.214, 0.4358], ["C", "2i", 0.0896, 0.0226, 0.1801], ["C", "2i", 0.0939, 0.7713, 0.6807], ["C", "2i", 0.2161, 0.0976, 0.4204], ["C", "2i", 0.2367, 0.9989, 0.2904], ["C", "2i", 0.2734, 0.6526, 0.669], ["C", "2i", 0.2844, 0.3626, 0.0142], ["C", "2i", 0.3849, 0.4883, 0.2496], ["C", "2i", 0.4293, 0.6334, 0.7735], ["H", "2i", 0.0205, 0.2917, 0.5353], ["H", "2i", 0.0857, 0.5478, 0.1235], ["H", "2i", 0.1038, 0.9487, 0.0771], ["H", "2i", 0.2921, 0.5753, 0.5677], ["H", "2i", 0.329, 0.0853, 0.5092], ["H", "2i", 0.3634, 0.9049, 0.2733], ["O", "2i", 0.1753, 0.3396, 0.8984], ["O", "2i", 0.3647, 0.587, 0.358], ["N", "2i", 0.0704, 0.8654, 0.8071], ["N", "2i", 0.231, 0.4746, 0.1284], ["S", "2i", 0.4592, 0.7457, 0.9462]], "relaxed_in": "r²SCAN+rVV10", "starting_structure": "a measured one from the Crystallography Open Database"}, "ground_state": {"method": "r²SCAN+rVV10", "program": "our DFT code", "energy_above_hull_meV_per_atom": 225, "magnetic_order": "none"}, "notes_on_the_results": {"notes": ["The remaining notes are on the crystal's structure and ground state.", "Its volume ends 7% smaller than in the measured structure from which it began. The calculation leaves out thermal and zero-point expansion."]}, "run_times": {"this_property": ["Our DFT code, r²SCAN+rVV10 single point with Bader charges (40 atoms, 112 k-points): 26 s on 16 vCPUs (AMD EPYC)."]}}